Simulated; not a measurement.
{"formula": "RbTlRuBr6", "space_group": "P312", "property": "spin–orbit splittings at the band edges", "method": {"name": "r²SCAN with spin–orbit coupling", "program": "dft", "known_error": "In our tests on 11 semiconductors with no atom heavier than tellurium, r²SCAN's split-off energies were typically 5% under the measured ones (in Carrier and Wei, arXiv:cond-mat/0403409), while its gaps are usually too narrow, and its spin splittings have had only one test against measurement (Sakano et al., arXiv:1205.3005)."}, "notes": ["The bands, and so the gap, were made self-consistent with spin–orbit coupling, with no atom moved.", "Coordinates of k are in the reciprocal axes of the conventional cell."], "caution": "Some of these results are doubtful; see the notes after them.", "values": {"r²SCAN_gap_without_the_coupling_eV": 0.69, "r²SCAN_gap_with_the_coupling_eV": 0.66, "valence_top_at": "near k = (0.37, 0.21, 0.46)", "conduction_bottom_at": "near k = (0.04, 0.04, 0)", "valence_spin_splitting_meV": 67, "valence_spin_splitting_coefficient_α_eV_Å": 0.37, "conduction_spin_splitting_meV": 29, "conduction_spin_splitting_coefficient_α_eV_Å": 0.2}, "structure": {"cell": {"a": 7.025, "c": 7.272}, "sites": [["Rb", "1a", 0, 0, 0], ["Tl", "1d", "1/3", "2/3", 0.5], ["Ru", "1f", "2/3", "1/3", 0.5], ["Br", "6l", 0.3806, 0.0393, 0.6993]], "relaxed_in": "r²SCAN+rVV10", "starting_structure": "a calculated one from the Alexandria database"}, "ground_state": {"method": "r²SCAN+rVV10", "program": "dft", "energy_above_hull_meV_per_atom": 92, "magnetic_order": "none"}, "notes_on_the_results": {"notes": ["r²SCAN's gap with the coupling, 0.66 eV, is well under HSE06's with spin–orbit coupling, 1.15, which can make the spin splittings many times too large.", "Without the coupling, neither edge is a threefold level that lies clear of the other bands, so no split-off energy is given.", "Spins at the valence edge: the band's two branches lie 67 meV apart. The edge lies 0.191 Å⁻¹ from L, where time reversal makes them meet, and 19 meV higher than the band there. Near L they part by 2αk, with a linear coefficient α of 0.37 eV Å along [2 1 0], 0.23 roughly along [0 1 0], and next to nothing at right angles to both. The edge's offset is partly in a direction with less splitting, and parts the levels only as 0.117 Å⁻¹ would at the largest α. The spins point towards the point or away from it, in a radial pattern. Their component along any one axis makes up at most 73% of their squared length, with each direction of k weighted by its splitting squared. The points that are equivalent to it, or nearly, have other axes, and over them all the share is 46%. Rashba's pattern makes up 4% of the spins' squared length, with the same weights.", "Spins at the conduction edge: the band's two branches lie 29 meV apart. The edge lies 0.075 Å⁻¹ from Γ, where time reversal makes them meet, and 5.4 meV lower than the band there. Near Γ they part by 2αk, with a linear coefficient α of 0.20 eV Å across [0 0 1] and next to nothing along it. The spins point towards the point or away from it, in a radial pattern. Their component along any one axis makes up at most 50% of their squared length, with each direction of k weighted by its splitting squared. Rashba's pattern makes up 0% of the spins' squared length, with the same weights.", "The remaining notes are on the crystal's structure and ground state.", "At its size, the gap in r²SCAN+rVV10 is typically 20 to 40% too narrow, by our tests, and can be under half the real one."]}, "run_times": {"this_property": ["r²SCAN single point, 2 runs (9 atoms): 13 s (4×4×4 k-mesh) and 20 s (150 k-points) on 4 vCPUs (Intel Xeon).", "r²SCAN single point with band energies, 2 runs (9 atoms, 81 k-points): 16 s (bands at 28 k-points) and 24 s (bands at 66 k-points) on 4 vCPUs (Intel Xeon).", "r²SCAN+SOC single point with band energies (9 atoms, 4×4×4 k-mesh, with a search for the band edges over many further k-points): 35 s on 16 vCPUs (Intel Xeon).", "Together these used 14 vCPU-minutes."]}}